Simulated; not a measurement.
{"formula": "LaNi2Pt", "space_group": "R-3m", "property": "relaxed structure and formation energy", "method": {"name": "r²SCAN", "program": "dft", "known_error": "On alloys and other crystals with few anions or none in our tests, it missed measured formation enthalpies by 0.05 eV per atom and volumes by 1.5% on average. Its competing phases and elements may have used any of our builds. Put on one zero, their energies agreed within 0.13 meV per atom in nine of ten, but about one magnetic run in fifty ended in another state."}, "notes": ["A learned potential took the relaxation's first steps, and DFT finished it. No distortion of lower symmetry was looked for, except any that an order of spins or orbitals brings, so the crystal may be unstable against one.", "The values with spin–orbit coupling rest on a further run, with no atom moved. All the others leave it out.", "The hull is built from a list of measured and predicted phases of these elements, in the same method. Most of those were relaxed by a learned potential and then loosely by DFT, which in a few left the potential's cell as it was.", "In our tests the cohesive energies of 22 transition metals missed by 0.4 eV per atom on average, and a compound carries its elements' errors in proportion.", "The states at the Fermi level are averaged over about 0.1 eV.", "The formation energy is relative to double hcp La, ferromagnetic fcc Ni and fcc Pt.", "Our list of phases has no other structure of this formula, so none was compared."], "caution": "Some of these results are doubtful; see the notes after them.", "values": {"formation_energy_eV_per_atom": -0.556, "energy_above_hull_meV_per_atom": 97, "cohesive_energy_eV_per_atom": 5.28, "band_gap_eV": 0.0, "states_at_fermi_level_per_eV_per_atom": 0.86, "unenhanced_sommerfeld_coefficient_mJ_per_K2_per_mol_of_atoms": 2.03, "density_g_per_cm3": 10.09, "volume_Å3_per_atom": 18.58, "magnetic_order": "none", "list_of_orders": [{"order": "parallel spins", "energy_meV_per_magnetic_atom": -1.1}, {"order": "no moments", "energy_meV_per_magnetic_atom": 0}], "formation_energy_with_spin_orbit_eV_per_atom": -0.555, "band_gap_with_spin_orbit_eV": 0.0, "states_at_fermi_level_with_spin_orbit_per_eV_per_atom": 0.82, "dimensions_of_bonding": 3, "is_polar": false, "nearest_neighbours_Å": {"Ni–Pt": 2.5, "La–Ni": 2.6}, "neighbours": {"La": "8 Ni (2 at 2.60 and 6 at 3.22 Å, the nearest two 180° apart) and 6 Pt at 3.40 Å", "Ni": "3 Pt at 2.50 Å, 3 Ni at 2.54 Å and 4 La (1 at 2.60 and 3 at 3.22 Å)", "Pt": "6 Ni at 2.50 Å and 6 La at 3.40 Å [distorted icosahedron]"}, "lowest_mixture_of_other_formulas": [{"formula": "LaNi4Pt", "space_group": "Cmmm", "share_of_atoms": 0.75, "formation_energy_eV_per_atom": -0.446, "structure_is_from": "the Materials Project"}, {"formula": "LaPt", "space_group": "Cmcm", "share_of_atoms": 0.25, "formation_energy_eV_per_atom": -1.273, "structure_is_from": "the Materials Project"}], "energy_above_that_mixture_meV_per_atom": 97}, "structure": {"cell": {"a": 4.298, "c": 13.938}, "sites": [["La", "3a", 0, 0, 0], ["Ni", "6c", 0, 0, 0.1865], ["Pt", "3b", 0, 0, 0.5]], "relaxed_in": "r²SCAN", "before_relaxation": {"source": "a calculated one from the Alexandria database", "space_group": "R-3m", "cell": {"a": 4.324, "c": 13.984}, "sites": [["La", "3a", 0, 0, 0], ["Ni", "6c", 0, 0, 0.1906], ["Pt", "3b", 0, 0, 0.5]]}}, "notes_on_the_results": {"notes": ["This is the lowest state found from eight collinear starts. The list's distances and energies, per Ni, are from rougher runs with fewer k-points, on the structure relaxed from parallel spins. The differences below zero are too small for those runs to tell, and the lowest had no final run."]}, "run_times": {"relaxation_and_ground_state": ["The learned potential PET-OMat, first guess at the structure, which DFT may not use (4 atoms): 9 s on 4 vCPUs (Intel Xeon).", "r²SCAN single point, 9 runs: from 10 s (4 atoms, 162 k-points, spin-polarised) to 47 s (8 atoms, 392 k-points, spin-polarised, light settings) on 4 vCPUs (Intel Xeon), summing to 3.0 min.", "r²SCAN single point, 2 runs (8 atoms, 392 k-points, spin-polarised, light settings): 17 to 20 s each on 16 vCPUs.", "r²SCAN relaxation, 3 runs (4 atoms): from 10 s (675 k-points, spin-polarised, 6 steps) to 16 s (3,125 k-points, 4 steps) on 16 vCPUs (Intel Xeon), summing to 37 s.", "r²SCAN single point with band energies (4 atoms, 675 k-points, bands at 292 k-points): 24 s on 4 vCPUs (Intel Xeon).", "r²SCAN single point with density of states (4 atoms, 1,960 k-points): 25 s on 4 vCPUs (Intel Xeon).", "r²SCAN+SOC single point with density of states (4 atoms, 1,960 k-points): 34 s on 16 vCPUs (Intel Xeon).", "Together these used 45 vCPU-minutes."]}}